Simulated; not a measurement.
{"formula": "Na3La2PaSe6", "space_group": "C2/m", "property": "relaxed structure and formation energy", "method": {"name": "r²SCAN+rVV10", "program": "dft", "known_error": "On compounds of Pa to Cm in our tests, with or without rVV10, it missed over 50 measured formation enthalpies by 0.07 to 0.08 eV per atom and 147 volumes by 2.2% on average. Its competing phases and elements may have used any of our builds. Put on one zero, their energies agreed within 0.13 meV per atom in nine of ten, but about one magnetic run in fifty ended in another state."}, "notes": ["A learned potential took the relaxation's first steps, and DFT finished it. No distortion of lower symmetry was looked for, except any that an order of spins or orbitals brings, so the crystal may be unstable against one.", "The values with spin–orbit coupling rest on a further run, with no atom moved and the spins started along c. All the others leave it out. With Pa to Cm we haven't tested the coupling's effect on the formation energy against measurement, and it can differ much between functionals and between programs.", "The hull is built from a list of measured and predicted phases of these elements, in the same method. Most of those were relaxed by a learned potential and then loosely by DFT, which in a few left the potential's cell as it was.", "In our tests the cohesive energies of Th to Cm missed by up to 1 eV per atom.", "The states at the Fermi level are averaged over about 0.1 eV.", "A label such as Na1 counts that element's sites, in the structure's order.", "The formation energy is relative to bcc Na, double hcp La, tetragonal Pa and trigonal Se.", "Our list of phases has no other structure of this formula, so none was compared.", "Few compounds of Pa have been made, so a missing competing phase is likelier than usual.", "A partly filled 5f shell has several states in r²SCAN, and a calculation can end in one that is up to 0.1 eV per atom above the lowest, with another gap and another ranking of the magnetic orders.", "The moments on protactinium are the spins alone, without the orbital moment, which opposes the spin and is usually as large or larger. The real moments on protactinium, and their order, may be quite different, or they may vanish.", "Protactinium has no stable isotope, so this crystal is radioactive.", "r²SCAN puts the filled 5f levels of protactinium too high and the empty ones too low, which can close a gap.", "r²SCAN+rVV10 can give a metal moments that are too large, or that the real one lacks, and can choose the wrong order."], "caution": "Some of these results are doubtful; see the notes after them.", "structure": {"cell": {"a": 7.414, "b": 12.856, "c": 7.305, "beta": 109.81}, "sites": [["Na", "2a", 0, 0, 0], ["Na", "4g", 0, 0.3314, 0], ["La", "4h", 0, 0.1652, 0.5], ["Pa", "2d", 0, 0.5, 0.5], ["Se", "4i", 0.259, 0, 0.7433], ["Se", "8j", 0.2422, 0.3378, 0.7434]], "relaxed_in": "r²SCAN+rVV10", "before_relaxation": {"source": "a calculated one from the Alexandria database", "space_group": "C2/m", "cell": {"a": 7.439, "b": 12.882, "c": 7.445, "beta": 109.53}, "sites": [["Na", "2a", 0, 0, 0], ["Na", "4g", 0, 0.3319, 0], ["La", "4h", 0, 0.1667, 0.5], ["Pa", "2d", 0, 0.5, 0.5], ["Se", "4i", 0.2588, 0, 0.7369], ["Se", "8j", 0.2403, 0.3397, 0.7394]]}}, "values": {"formation_energy_eV_per_atom": -1.821, "energy_above_hull_meV_per_atom": 29, "cohesive_energy_eV_per_atom": 4.73, "band_gap_eV": 0.0, "states_at_fermi_level_per_eV_per_atom": 0.47, "unenhanced_sommerfeld_coefficient_mJ_per_K2_per_mol_of_atoms": 1.1, "density_g_per_cm3": 5.33, "volume_Å3_per_atom": 27.29, "magnetic_order": "antiferromagnetic", "kind_of_order_is_decided_in_this_method": false, "net_moment_μB_per_formula_unit": 0.0, "formation_energy_with_spin_orbit_eV_per_atom": -1.818, "band_gap_with_spin_orbit_eV": 0.0, "states_at_fermi_level_with_spin_orbit_per_eV_per_atom": 0.52, "dimensions_of_bonding": 3, "is_polar": false, "nearest_neighbours_Å": {"Pa–Se": 2.92, "Na–Se": 3.0, "La–Se": 3.01}, "neighbours": {"Na1": "6 Se (4 at 3.01 and 2 at 3.11 Å) [NaSe₆ octahedron]", "Na2": "6 Se (2 at 3.00, 2 at 3.02 and 2 at 3.08 Å) [NaSe₆ octahedron]", "La": "6 Se (2 at 3.01 and 4 at 3.02 Å) [LaSe₆ octahedron, angles 86 to 93°]", "Pa": "6 Se (2 at 2.92 and 4 at 2.93 Å) [PaSe₆ octahedron]", "Se1": "1 Pa at 2.92 Å, 2 La at 3.01 Å and 3 Na (2 at 3.02 and 1 at 3.11 Å)", "Se2": "1 Pa at 2.93 Å, 3 Na (1 at 3.00, 1 at 3.01 and 1 at 3.08 Å) and 2 La at 3.02 Å"}, "lowest_mixture_of_other_formulas": [{"formula": "NaLaSe2", "space_group": "R-3m", "share_of_atoms": 0.667, "formation_energy_eV_per_atom": -2.013, "structure_is_from": "the Materials Project"}, {"formula": "Na2PaSe3", "space_group": "C2/m", "share_of_atoms": 0.25, "formation_energy_eV_per_atom": -1.581, "structure_is_from": "OQMD"}, {"formula": "PaSe", "space_group": "C2/m", "share_of_atoms": 0.083, "formation_energy_eV_per_atom": -1.358, "structure_is_by_analogy": true}], "energy_above_that_mixture_meV_per_atom": 29}, "notes_on_the_results": {"notes": ["Through its 6 Se, each Na shares edges with 6 Na, 4 La and 2 Pa, and corners with 4 La and 2 Pa. Through its 6 Se, La shares edges with 6 Na, 3 La and 3 Pa, and corners with 6 Na. Through its 6 Se, Pa shares edges with 6 Na and 6 La, and corners with 6 Na.", "The magnetic order is undecided, since the lowest states are too close to rank with confidence."]}, "run_times": {"relaxation_and_ground_state": ["The learned potential PET-MAD, first guess at the structure, which DFT may not use (12 atoms): 10 s on 4 vCPUs (AMD EPYC).", "r²SCAN+rVV10 single point (12 atoms, 3×3×3 k-mesh, spin-polarised): 23 s on 4 vCPUs (Intel Xeon).", "r²SCAN+rVV10 single point, 15 runs: from 10 s (12 atoms, 108 k-points, light settings) to 2.0 min (24 atoms, 144 k-points, spin-polarised) on 16 vCPUs (Intel Xeon), summing to 11 min.", "r²SCAN+rVV10 relaxation, 2 runs (spin-polarised): 43 s (24 atoms, 60 k-points, 4 steps) and 64 s (12 atoms, 5×5×5 k-mesh, 5 steps) on 16 vCPUs (Intel Xeon).", "r²SCAN+rVV10 single point with band energies (24 atoms, 144 k-points, bands at 119 k-points, spin-polarised): 2.6 min on 16 vCPUs (Intel Xeon).", "r²SCAN+rVV10 single point with density of states (24 atoms, 32 k-points, 256-point k-mesh for the density of states, spin-polarised): 1.7 min on 16 vCPUs (Intel Xeon).", "r²SCAN+rVV10+SOC single point with density of states (24 atoms, 32 k-points, 256-point k-mesh for the density of states): 4.0 min on 16 vCPUs (Intel Xeon).", "Together these used 5.7 vCPU-hours."]}}